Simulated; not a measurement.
{"formula": "BiNiTe", "space_group": "P3m1", "property": "plasma frequency and Fermi velocity", "method": {"name": "r²SCAN+rVV10", "program": "The DFT code and BoltzTraP2 26.3.1", "known_error": "In our tests on 28 metals, its plasma frequencies missed the measured ones by 13% in the median and were mostly too high, most of all in the magnets Fe and FeSn, at 1.7 and 2.6 times the measured."}, "notes": ["BoltzTraP2 interpolated the bands from 351 irreducible k-points. The sums over the Fermi surface are at 300 K, without spin–orbit coupling. The plasma frequency is Drude's, unscreened. All electrons are taken to have one mean free path λ, which isn't calculated. Correlations that make electrons heavier are left out."], "values": {"plasma_frequency_eV": 5.44, "rms_fermi_velocity_1e5_m_per_s": 8.41, "resistivity_times_mean_free_path_1e-16_ohm_m2": 14.4, "lowest_plasma_frequency_eV": 4.06, "highest_plasma_frequency_eV": 6.01, "resistivity_times_mean_free_path_along_best_axis_1e-16_ohm_m2": 11.8, "resistivity_times_mean_free_path_along_worst_axis_1e-16_ohm_m2": 26.0}, "structure": {"cell": {"a": 3.913, "c": 5.333}, "sites": [["Bi", "1a", 0, 0, 0], ["Ni", "1b", "1/3", "2/3", 0.264], ["Te", "1c", "2/3", "1/3", 0.4791]], "relaxed_in": "r²SCAN+rVV10", "starting_structure": "a calculated one from the Alexandria database"}, "ground_state": {"method": "r²SCAN+rVV10", "program": "dft", "energy_above_hull_meV_per_atom": 0, "magnetic_order": "none"}, "notes_on_the_results": {"notes": ["The plasma frequency is 6.01 eV in the ab plane and 4.06 along c, with a root mean square of 5.44. On their own k-mesh, these sums have 0.38 states per eV and atom at the Fermi level.", "The resistivity times λ is 11.8 × 10⁻¹⁶ Ω m² in the ab plane and 26.0 along c, with a harmonic mean of 14.4."]}, "run_times": {"this_property": ["r²SCAN+rVV10 single point with band energies, 3 runs (3 atoms, 800 k-points): from 14 s (bands at 131 k-points) to 17 s (bands at 351 k-points) on 4 vCPUs (AMD EPYC), summing to 45 s.", "BoltzTraP2, band interpolation and Boltzmann transport, 2 runs (3 atoms, 5 bands): 12 s (131 irreducible k-points) and 15 s (351 irreducible k-points) on 4 vCPUs (AMD EPYC).", "Together these used 4.8 vCPU-minutes."]}}